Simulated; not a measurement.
{"formula": "CaSnF6", "space_group": "P312", "property": "band gap", "method": {"name": "HSE06, without phonons or spin–orbit coupling, but for the values that name the coupling", "program": "dft"}, "notes": ["HSE06's band edges were sought on its k-mesh, at points where the ground state's bands lie at or near their edges, and where its own levels pointed to a narrower gap. So a place that symmetry doesn't fix is usually taken from those bands, and is only rough.", "The change that spin–orbit coupling makes to the gap is from HSE06 made self-consistent with it.", "Coordinates of k are in the reciprocal axes of the conventional cell."], "caution": "The crystal's structure or ground state is in some doubt; see the notes after the results.", "structure": {"cell": {"a": 5.251, "c": 5.105}, "sites": [["Ca", "1a", 0, 0, 0], ["Sn", "1d", "1/3", "2/3", 0.5], ["F", "6l", 0.037, 0.3576, 0.2713]], "relaxed_in": "r²SCAN", "starting_structure": "a calculated one from the Alexandria database"}, "values": {"band_gap_eV": 8.04, "gap_type": "indirect", "valence_top_at": "near k = (0, 0, 0.38)", "conduction_bottom_at": "Γ", "least_direct_gap_eV": 8.08, "least_direct_gap_at": "Γ", "band_gap_with_spin_orbit_eV": 8.02, "least_direct_gap_with_spin_orbit_eV": 8.07}, "ground_state": {"method": "r²SCAN", "program": "dft", "energy_above_hull_meV_per_atom": 7, "band_gap_eV": 6.57, "band_gap_with_spin_orbit_eV": 6.56, "magnetic_order": "none"}, "notes_on_the_results": {"notes": ["The remaining notes are on the crystal's structure and ground state.", "The crystal lies 7 meV per atom above another structure of this formula, one from the Materials Project in space group R-3."], "on_the_method": {"known_error": "In our tests on 19 halides to which it gave over 6 eV, HSE06 was 2 eV narrower than the measured gap on average."}}, "run_times": {"this_property": ["HSE06 single point with band energies, 2 runs (8 atoms, 4×4×4 k-mesh): 14 s (bands at 1 k-point) and 15 s (bands at 2 k-points) on 16 vCPUs (AMD EPYC).", "HSE06+SOC single point with band energies (8 atoms, 4×4×4 k-mesh, bands at 1 k-point): 38 s on 16 vCPUs (AMD EPYC).", "Together these used 18 vCPU-minutes."]}}